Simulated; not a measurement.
{"formula": "K3NaBe2H8", "space_group": "P-3m1", "property": "relaxed structure and formation energy", "method": {"name": "r²SCAN", "program": "dft", "known_error": "On compounds other than oxides and halides in our tests, it missed measured formation enthalpies by 0.06 eV per atom and volumes by 1.6% on average. Its competing phases and elements may have used any of our builds. Put on one zero, their energies agreed within 0.13 meV per atom in nine of ten, but about one magnetic run in fifty ended in another state."}, "notes": ["A learned potential took the relaxation's first steps, and DFT finished it. No distortion of lower symmetry was looked for, except any that an order of spins or orbitals brings, so the crystal may be unstable against one.", "The hull is built from a list of measured and predicted phases of these elements, in the same method. Most of those were relaxed by a learned potential and then loosely by DFT, which in a few left the potential's cell as it was.", "The formation energy leaves out zero-point energy, which matters with so much hydrogen.", "A label such as K1 counts that element's sites, in the structure's order.", "The formation energy is relative to bcc K, bcc Na, hcp Be and H₂ molecules.", "Our list of phases has no other structure of this formula, so none was compared.", "The gap in r²SCAN is typically 20 to 30% too narrow, by our tests."], "structure": {"cell": {"a": 5.501, "c": 7.273}, "sites": [["K", "1a", 0, 0, 0], ["K", "2d", "1/3", "2/3", 0.3102], ["Na", "1b", 0, 0, 0.5], ["Be", "2d", "1/3", "2/3", 0.7544], ["H", "2d", "1/3", "2/3", 0.9504], ["H", "6i", 0.1902, 0.8098, 0.6822]], "relaxed_in": "r²SCAN", "before_relaxation": {"source": "a calculated one, made by putting other elements into a structure from the Materials Project or the Crystallography Open Database and relaxing it with the learned potential PET-OMat", "space_group": "P-3m1", "cell": {"a": 5.548, "c": 7.317}, "sites": [["K", "1a", 0, 0, 0], ["K", "2d", "1/3", "2/3", 0.3074], ["Na", "1b", 0, 0, 0.5], ["Be", "2d", "1/3", "2/3", 0.7536], ["H", "2d", "1/3", "2/3", 0.9492], ["H", "6i", 0.1902, 0.8098, 0.6827]]}}, "values": {"formation_energy_eV_per_atom": -0.351, "energy_above_hull_meV_per_atom": 11, "cohesive_energy_eV_per_atom": 2.49, "band_gap_eV": 4.97, "gap_is_direct": false, "least_direct_gap_eV": 5.48, "density_g_per_cm3": 1.45, "volume_Å3_per_atom": 13.62, "magnetic_order": "none", "dimensions_of_bonding": 3, "is_polar": false, "nearest_neighbours_Å": {"Be–H": 1.43, "Na–H": 2.25, "K–H": 2.62}, "neighbours": {"K1": "12 H (6 at 2.94 and 6 at 3.20 Å)", "K2": "10 H (1 at 2.62, 6 at 2.76 and 3 at 3.03 Å)", "Na": "6 H at 2.25 Å [NaH₆ octahedron]", "Be": "4 H (1 at 1.43 and 3 at 1.46 Å) [BeH₄ tetrahedron]", "H1": "1 Be at 1.43 Å and 4 K (1 at 2.62 and 3 at 3.20 Å)", "H2": "1 Be at 1.46 Å, 1 Na at 2.25 Å and 4 K (2 at 2.76, 1 at 2.94 and 1 at 3.03 Å)"}, "shortest_distances_of_other_pairs_Å": {"K–Be": 3.21, "K–Na": 3.46, "Na–Be": 3.68, "K–K": 3.9}, "lowest_mixture_of_other_formulas": [{"formula": "K2BeH4", "space_group": "Pnma", "share_of_atoms": 0.75, "formation_energy_eV_per_atom": -0.379, "structure_is_by_analogy": true}, {"formula": "Na2BeH4", "space_group": "Pnma", "share_of_atoms": 0.25, "formation_energy_eV_per_atom": -0.308, "structure_is_by_analogy": true}], "energy_above_that_mixture_meV_per_atom": 11}, "notes_on_the_results": {"notes": ["Through its 6 H, Na shares corners with 6 Be. Through its 4 H, Be shares corners with 3 Na. That count leaves out K.", "No moments survive from a start with parallel spins.", "The band gap is indirect, from Γ to K. The least direct gap lies at a point near k = (0.31, 0.31, 0). Here k is in the reciprocal axes of the conventional cell."]}, "run_times": {"relaxation_and_ground_state": ["The learned potential PET-MAD, first guess at the structure, which DFT may not use (14 atoms): 11 s on 4 vCPUs (AMD EPYC).", "r²SCAN single point, 2 runs (14 atoms): 9 s (240 k-points) and 10 s (72 k-points, spin-polarised) on 4 vCPUs (Intel Xeon).", "r²SCAN relaxation (14 atoms, 72 k-points, 5 steps): 12 s on 4 vCPUs (Intel Xeon).", "r²SCAN single point with band energies, 3 runs (14 atoms, 4×4×4 k-mesh): from 6 s (bands at 7 k-points) to 10 s (bands at 39 k-points) on 4 vCPUs (Intel Xeon), summing to 22 s.", "Together these used 4.3 vCPU-minutes."]}}